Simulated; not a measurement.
{"formula": "La2Ni2Ga", "space_group": "Cmmm", "property": "relaxed structure and formation energy", "method": {"name": "r²SCAN", "program": "dft", "known_error": "On alloys and other crystals with few anions or none in our tests, it missed measured formation enthalpies by 0.05 eV per atom and volumes by 1.5% on average. Its competing phases and elements may have used any of our builds. Put on one zero, their energies agreed within 0.13 meV per atom in nine of ten, but about one magnetic run in fifty ended in another state."}, "notes": ["A learned potential took the relaxation's first steps, and DFT finished it. No distortion of lower symmetry was looked for, except any that an order of spins or orbitals brings, so the crystal may be unstable against one.", "The hull is built from a list of measured and predicted phases of these elements, in the same method. Most of those were relaxed by a learned potential and then loosely by DFT, which in a few left the potential's cell as it was.", "In our tests the cohesive energies of 22 transition metals missed by 0.4 eV per atom on average, and a compound carries its elements' errors in proportion.", "The states at the Fermi level are averaged over about 0.1 eV.", "The formation energy is relative to double hcp La, ferromagnetic fcc Ni and α-Ga."], "values": {"formation_energy_eV_per_atom": -0.433, "energy_above_hull_meV_per_atom": 41, "cohesive_energy_eV_per_atom": 4.43, "band_gap_eV": 0.0, "states_at_fermi_level_per_eV_per_atom": 0.62, "unenhanced_sommerfeld_coefficient_mJ_per_K2_per_mol_of_atoms": 1.46, "density_g_per_cm3": 7.18, "volume_Å3_per_atom": 21.5, "magnetic_order": "none", "dimensions_of_bonding": 3, "is_polar": false, "nearest_neighbours_Å": {"Ni–Ni": 2.47, "Ni–Ga": 2.74, "La–Ni": 2.93}, "neighbours": {"La": "6 Ni (4 at 2.93 and 2 at 3.11 Å), 4 Ga at 3.31 Å and 7 La at 3.60 to 3.95 Å", "Ni": "2 Ni at 2.47 Å (106° apart), 1 Ga at 2.74 Å and 6 La (4 at 2.93 and 2 at 3.11 Å)", "Ga": "2 Ni at 2.74 Å (180° apart) and 8 La at 3.31 Å"}, "shortest_distances_of_other_pairs_Å": {"Ga–Ga": 3.91}, "lowest_mixture_of_other_formulas": [{"formula": "LaNiGa", "space_group": "P2_1/c", "share_of_atoms": 0.6, "formation_energy_eV_per_atom": -0.615, "structure_is_from": "the Materials Project"}, {"formula": "LaNi", "space_group": "Cmcm", "share_of_atoms": 0.4, "formation_energy_eV_per_atom": -0.264, "structure_is_from": "the Materials Project"}], "energy_above_that_mixture_meV_per_atom": 41}, "structure": {"cell": {"a": 3.951, "b": 13.929, "c": 3.907}, "sites": [["La", "4i", 0, 0.1292, 0], ["Ni", "4j", 0, 0.3032, 0.5], ["Ga", "2c", 0.5, 0, 0.5]], "relaxed_in": "r²SCAN", "before_relaxation": {"source": "a calculated one from the Alexandria database", "space_group": "Cmmm", "cell": {"a": 3.986, "b": 14.035, "c": 3.888}, "sites": [["La", "4i", 0, 0.1302, 0], ["Ni", "4j", 0, 0.3048, 0.5], ["Ga", "2c", 0.5, 0, 0.5]]}}, "notes_on_the_results": {"notes": ["Another structure of this formula, one from Alexandria in space group C2/c, lies 29 meV per atom below the crystal. That structure has a formation energy of −0.462 eV per atom and 20.5 Å³ per atom, and is listed with 10 atoms in its primitive cell. On its own mesh of k-points, that structure's gap is zero in r²SCAN.", "No lower state came from starting with parallel or opposed spins."]}, "run_times": {"relaxation_and_ground_state": ["The learned potential PET-OMat, first guess at the structure, which DFT may not use (5 atoms): 13 s on 4 vCPUs (AMD EPYC).", "r²SCAN single point, 11 runs: from 6 s (5 atoms, 320 k-points, light settings) to 33 s (5 atoms, 880 k-points) on 4 vCPUs, summing to 2.9 min.", "r²SCAN single point (10 atoms, 192 k-points, spin-polarised, light settings): 10 s on 16 vCPUs (AMD EPYC).", "r²SCAN relaxation (5 atoms, 336 k-points, 6 steps): 29 s on 4 vCPUs (Intel Xeon).", "r²SCAN single point with band energies (5 atoms, 400 k-points, bands at 351 k-points): 23 s on 4 vCPUs (Intel Xeon).", "Together these used 19 vCPU-minutes."]}}